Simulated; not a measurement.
{"formula": "SrCu4Sn2", "space_group": "I4/mcm", "property": "dilute substitutional solute", "of": {"solute": "Ru"}, "method": {"name": "r²SCAN supercell, relaxed in a fixed cell and corrected for its strain", "program": "dft", "known_error": "In pure non-magnetic metals, plain r²SCAN missed 22 measured heats of solution by 0.13 eV on average and up to 0.5, 32 changes of volume by 0.6 Å³ and up to 3.8, with transition metals' the worst, and 18 bindings with a vacancy by 0.07 eV and up to 0.2, and all three heats at saturation were 0.3 to 0.7 eV too high; no compound was checked."}, "notes": ["One atom of Ru took the place of one of Cu or Sn or Sr in a supercell of 56 atoms that repeats every 11.3 Å, and the atoms were relaxed in the fixed cell. Each of three unlike sites was calculated.", "The values leave out spin–orbit coupling."], "caution": "Some of these results are doubtful; see the notes after them.", "structure": {"cell": {"a": 8.182, "c": 7.737}, "sites": [["Sr", "4a", 0, 0, 0.25], ["Cu", "16l", 0.1334, 0.6334, 0.1605], ["Sn", "8h", 0.3372, 0.8372, 0]], "relaxed_in": "r²SCAN", "starting_structure": "a calculated one from the Materials Project"}, "values": {"replaces": "Cu", "heat_of_solution_from_its_element_eV": 0.5, "chemical_potential_of_the_replaced_atom_for_that_heat_from_its_element_eV": 0.0, "heat_of_solution_at_saturation_eV": 0.5, "change_of_volume_Å3_per_solute_atom": 3.0}, "ground_state": {"method": "r²SCAN", "program": "dft", "energy_above_hull_meV_per_atom": 34, "magnetic_order": "none"}, "notes_on_the_results": {"notes": ["Its heat of solution on Cu is 0.50 eV, counted from hcp Ru (space group P6_3/mmc). By these energies the host lies above a mixture of other phases, and so can't grow in equilibrium. The conditions that those would set stand in for its growth, and of them the one that favours the solute most is taken, with a chemical potential, counted from the element at 0 K, of 0.00 eV for Cu, in equilibrium with elemental Cu. The heat would be 2.29 eV on Sn and 2.74 eV on Sr, in the growth that favours each. So those differences needn't be site preferences. The Ru prefers the site of Cu to that of Sn by 1.97 eV where the host is grown poorest in Cu or Sr, and the site of Cu to that of Sn by 1.78 eV where it is poorest in Sn. None of the compounds of Ru that were calculated would form first in that growth, so the heat at saturation is the same. The higher the heat at saturation, the less dissolves. The host lies 34 meV per atom above its competing phases of other formulas, and is taken as level with them for the chemical potentials, which is a convention: setting them by the host and some of those phases could move a heat by many times that much.", "With the Ru on Cu, relaxing moves the nearest atoms: 3 Cu by 0.10 Å outwards on average; 4 Sn by 0.03 Å inwards on average. The Ru ends 0.05 Å off the site, and as nearest neighbours has 5 Cu at 2.58 to 3.00 Å and 4 Sn at 2.61 to 2.68 Å. By the cell's stress and the host's bulk modulus, each atom of Ru would swell the crystal by 3.0 Å³, or 16% of a mean atom's volume. The Ru has next to no moment.", "On Sn the Ru would change the volume by −6.2 Å³, has a moment of 1.11 μB, and has 8 Cu at 2.55 to 2.58 Å. On Sr it would change the volume by −7.2 Å³, ends 0.96 Å off the site, has a moment of 1.58 μB, and has 5 Cu at 2.59 to 2.79 Å and 2 Sn at 2.84 to 2.94 Å.", "No site between the atoms was calculated. Each cell was relaxed again after the Ru had been pushed 0.3 Å off its place, so that no symmetry could hold it. That lowered the cell's energy by 0.21 eV for the lone Ru on Sr, and the results above are for that form. A lower form may still have been missed. Zero-point motion and the entropy of vibrations are left out."]}, "run_times": {"this_property": ["Choice of a supercell: 2 s on 16 vCPUs (AMD EPYC).", "r²SCAN single point, 11 runs: from 9 s (14 atoms, 500 k-points) to 23 min (56 atoms, 5×5×5 k-mesh, spin-polarised) on 16 vCPUs, summing to 42 min.", "r²SCAN relaxation in a fixed cell, 12 runs (56 atoms, 16 k-points): from 18 s (5 steps) to 2.5 min (4 steps) on 16 vCPUs, summing to 18 min.", "Together these used 16 vCPU-hours.", "Its runs, timed or not, include those on the perfect crystal, but not any shared ones behind its elements' energies and its competing phases."]}}